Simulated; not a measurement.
{"formula": "Zr3Sn2S8", "space_group": "C2/m", "property": "effective masses", "method": {"name": "r²SCAN+rVV10 without spin–orbit coupling or phonons, as the bare bands' conductivity masses, averaged over each edge's carriers at 300 K", "program": "The DFT code and BoltzTraP2 26.3.1", "known_error": "In our tests against HSE06 with spin–orbit coupling, r²SCAN's mean masses were 8% off for the electrons of 12 semiconductors and 13% off for the holes of nine, which were mostly too light."}, "notes": ["A carrier's mass is the harmonic mean over directions.", "The distance to the next band is the least at one k-point, among the states within 0.1 eV of the edge.", "Coordinates of k are in the reciprocal axes of the conventional cell."], "caution": "The crystal's structure or ground state is in some doubt; see the notes after the results.", "structure": {"cell": {"a": 13.908, "b": 7.414, "c": 6.462, "beta": 107.97}, "sites": [["Zr", "2a", 0, 0, 0], ["Zr", "4h", 0, 0.2597, 0.5], ["Sn", "4i", 0.272, 0, 0.8459], ["S", "4i", 0.1067, 0, 0.4004], ["S", "4i", 0.3849, 0, 0.5569], ["S", "8j", 0.1118, 0.2363, 0.8998]], "relaxed_in": "r²SCAN+rVV10", "starting_structure": "a calculated one from the Alexandria database"}, "values": {"electron_mass_mₑ": 0.53, "electron_masses_by_direction_mₑ": {"at 9° from a": 0.34, "along b": 0.42, "at 9° from the normal to the ab plane": 3.3}, "electron_density_of_states_mass_mₑ": 0.7, "effective_density_of_conduction_states_at_300_K_per_cm3": 1.5e+19, "conduction_bottom_at": "Γ", "distance_to_the_next_conduction_band_eV": 0.38, "hole_mass_mₑ": 0.55, "hole_masses_by_direction_mₑ": {"at 3° from the normal to the ab plane": 0.32, "at 3° from a": 0.55, "along b": 2.0}, "hole_density_of_states_mass_mₑ": 1.0, "effective_density_of_valence_states_at_300_K_per_cm3": 2.6e+19, "valence_top_at": "near k = (1, 0.25, 0)", "distance_to_the_next_valence_band_eV": 0.84}, "ground_state": {"method": "r²SCAN+rVV10", "program": "dft", "energy_above_hull_meV_per_atom": 64, "magnetic_order": "none"}, "notes_on_the_results": {"notes": ["The remaining notes are on the crystal's structure and ground state.", "At its size, the gap in r²SCAN+rVV10 is typically 20 to 40% too narrow, by our tests, and can be under half the real one."]}, "run_times": {"this_property": ["r²SCAN+rVV10 single point with band energies, 6 runs (13 atoms, 75 k-points): from 10 s (bands at 108 k-points) to 26 s (bands at 255 k-points) on 16 vCPUs, summing to 1.7 min.", "r²SCAN+rVV10 single point with band energies (13 atoms, 75 k-points, bands at 1 k-point): 10 s on 4 vCPUs (AMD EPYC).", "BoltzTraP2, band interpolation and Boltzmann transport (13 atoms, 5 bands, 665 irreducible k-points): 37 s on 4 vCPUs (AMD EPYC).", "Together these used 31 vCPU-minutes."]}}